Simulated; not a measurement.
{"formula": "Si2ON2", "space_group": "Cmc2_1", "property": "point defect", "of": {"defect": "P on Si's site"}, "method": {"name": "HSE06 supercell at one k-point, with the atoms relaxed from where r²SCAN left them after a search in PBEsol, and corrected for its size, with r²SCAN's changes of energy in a larger supercell of 160 atoms", "program": "VASP 6.6.1, with our DFT code for the band gap and the permittivities, and pydefect 0.10.1 for the correction", "known_error": "Twenty donors' levels were 0.13 eV from measured ones on average, but the eight deeper than 0.1 eV were 0.3 off and the worst 1.2; those tests had no larger supercell and no relaxation in the hybrid."}, "notes": ["Charges from +1 to −1 were calculated, in a supercell of 80 atoms whose images lie 10.5 Å apart. There, at one mean-value k-point, away from Γ, VASP relaxed 14 defect structures with PBEsol, and then, with r²SCAN, the best at each charge that the defect held. A relaxation stops, often at its first step in the second functional, once it is predicted to gain under 4 meV more in the first or 8 meV in the second, and that gain is counted. One that runs out of steps may have up to 50 meV left. The size correction (after Kumagai and Oba) uses a static permittivity of 5.3 to 6.4 by axis.", "Only the nearest neighbours are listed, so longer bonds may be left out.", "The remaining notes are on the crystal's structure and ground state.", "The gap in r²SCAN is typically 20 to 30% too narrow, by our tests."], "caution": "Some of these results are doubtful; see the notes after them.", "values": {"host_band_gap_eV": 6.59, "stable_charges": [1, -1], "transition_levels": [{"charges": "+1/-1", "above_valence_band_eV": 4.7, "below_conduction_band_eV": 1.89}]}, "structure": {"cell": {"a": 8.885, "b": 5.501, "c": 4.856}, "sites": [["Si", "8b", 0.1768, 0.1506, 0], ["O", "4a", 0, 0.2108, 0.0513], ["N", "8b", 0.2183, 0.1241, 0.6552]], "relaxed_in": "r²SCAN", "starting_structure": "a measured one from the Crystallography Open Database"}, "ground_state": {"method": "r²SCAN", "program": "our DFT code", "energy_above_hull_meV_per_atom": 0, "magnetic_order": "none"}, "notes_on_the_results": {"notes": ["VASP then relaxed the perfect cell and three of the defect's structures in HSE06, on the same lattice. The perfect cell's atoms moved by up to 0.03 Å, which gained 0.02 eV, and the defect's structures were given the same moves beforehand. The valence-band top is the perfect cell's highest level, moved by r²SCAN's step from its k-point to the true top. The gap of 6.59 eV is HSE06's by our DFT code on r²SCAN's structure, less the 0.02 eV by which relaxing narrowed it at the cell's k-point.", "With r²SCAN, VASP also relaxed the states that are stable or nearly so in a larger supercell, of 160 atoms whose images lie 13.2 Å apart, and corrected them likewise. That changed their energies by −0.03 eV at +1, +0.06 eV at 0 and −0.03 eV at −1. HSE06 wasn't run in that cell, and its energies at those charges are given the same changes.", "As the Fermi level rises through the gap, the defect's charge goes from +1 to −1. (+1/−1) lies 4.70 eV above the valence-band top and 1.89 eV below the conduction-band bottom. It takes more than one electron at once (negative U), and there the charge 0 lies 0.69 eV higher.", "Counting from the valence-band top, the study from r²SCAN's energies, in HSE06's gap of 6.61 eV on r²SCAN's structure, has (+1/−1) at 4.70 eV.", "At a charge of +1, it has 1 O at 1.55 Å and 3 N at 1.64 Å, where Si had 1 O at 1.62 Å and 3 N at 1.72 Å. At a charge of −1, it has 1 O at 1.60 Å and 2 N at 1.75 Å, where Si had 1 O at 1.62 Å and 3 N at 1.72 Å, and lies 1.2 Å off the site.", "The defect's own relaxation in HSE06 gained 0.01 eV at +1, 0.01 eV at 0 and 0.02 eV at −1.", "HSE06 often makes so wide a gap too narrow, by a few tenths of an eV or, in the widest, by over 2 eV, so levels may lie further from one edge or both than is given, and one just inside the true gap may be missed."]}, "run_times": {"this_property": ["Our DFT code, r²SCAN single point (10 atoms, 72 k-points): 4 s on 4 vCPUs (AMD EPYC).", "Our DFT code, HSE06 single point with band energies (10 atoms, 60 k-points, bands at 2 k-points): 28 s on 16 vCPUs (AMD EPYC).", "Our DFT code, r²SCAN single point with band energies (10 atoms, 180 k-points, bands at 4 k-points): 5 s on 4 vCPUs (AMD EPYC).", "Our DFT code, r²SCAN DFPT Γ-point phonons, permittivity and Born charges with their ground state (10 atoms, 72 k-points, further k-points of its own for the field's response): 14 s on 16 vCPUs (AMD EPYC).", "pydefect, finite-size charge corrections, 17 runs: 2 to 3 s each on 4 vCPUs, summing to 35 s.", "Its runs, timed or not, include those on the perfect crystal, and the semilocal search for the defect's structures."]}}